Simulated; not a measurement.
{"reaction": "[CrO₂F₂(OH)]⁻ + H₂O + 3 H⁺ + 3 e⁻ ⇌ [CrF₂(OH)₂(H₂O)₂]⁻", "what": "Reduction of Cr(VI) with 2 × fluoride, at a net charge of −1, to Cr(III), with a proton for each electron", "ligand": {"name": "fluoride", "as_a_neutral_molecule": "HF", "SMILES_without_its_movable_protons,_and_with_its_donors_numbered": "[F-:1]"}, "about": "An equilibrium in water at 25 °C and infinite dilution, of the sort that decides what wet etches, cleans and polishes dissolve and keep in solution. A complex here has one central atom, and is given in its lowest form found, with whatever number of bound waters that has. Ions and ligands are crossed to fill series, so many of these species would really precipitate, polymerise or react further, or form too slowly to be seen, and none of that is considered.", "series": ["Reduction of M(VI) with 2 × fluoride, at a net charge of −1, to M(III), with a proton for each electron", "Reduction of Cr(VI) with 2 × L, at a net charge of −1, to Cr(III), with a proton for each electron", "Reduction of Cr(VI) with n × fluoride, at a net charge of −1, to Cr(III), with a proton for each electron", "Reduction of Cr(VI) with 2 × fluoride, at a net charge of q, to Cr(III), with a proton for each electron"], "method": {"solvent": "There are two models of the water, both inside a continuum. The fuller one gives each solute 12 explicit outer waters, beyond any that are bound to its centre. The other has no outer waters. The continuum has no hydrogen bonds, and hydrates small or highly charged ions too weakly, so without outer waters a reaction that neutralises charge is often too favourable by many powers of ten.", "structures": "The learned potential OrbMol-v2, with a cheap continuum and corrections from DFT, searched the number of bound waters, the donors, the protons' places, the shape and the conformation. The lowest forms were then relaxed in B3LYP-D4 by PySCF, in C-PCM water with SMD's radii, with def2-SVP on H to F, def2-TZVP on heavier atoms (less the main groups' f functions), and diffuse functions on N, chalcogens and halogens. They were ranked by their free energy in ωB97M-V, the main method, less 8 kJ/mol for each bound water, which is our estimate of its gain from outer waters. The lowest was given outer waters, as were any close second and any likely form with one or two more bound waters, which may last only among outer ones. The lowest of those was then taken, by that method and the potential's vibrations, or by DFT's own where those were in doubt. It's used in every method. The model with no outer waters uses the form from which that cluster was begun, which needn't be its own lowest. Except under its clusters, a species is described below as it is with no outer waters.", "outer_waters": "The learned potential searched about 250 arrangements of the outer waters on that form, and B3LYP-D4 relaxed the whole of the likeliest cluster in which the solute keeps its protons and ligands. Its vibrations are from one-sided differences of DFT's forces, less the potential's estimate of their anharmonic error. A solute X has the chemical potential of X(H₂O)₁₂, less that of (H₂O)₁₂ at a twelfth of the liquid's concentration. One minimum so stands for the liquid's many arrangements. Bound waters may come off as it relaxes, which leaves more than 12 outer ones, and those further ones are subtracted at water's own chemical potential. The solute's conformation isn't searched again among the waters, so it may keep an inner hydrogen bond that they would really open. A free ligand, or an ion with only water's ligands, usually has the mean of two or three independent searches. Any CCSD(T) value with outer waters is ωB97M-V's, plus what CCSD(T) changes in the reaction without them, in which each proton is for this counted as H₃O⁺ less H₂O. There is none if a species has another form among the waters.", "free_energies": "All methods share the terms for nuclear motion: a rigid rotor with B3LYP-D4's unscaled harmonic vibrations, from differences of its forces, with Grimme's free-rotor entropy for modes under about 100 cm⁻¹. Small imaginary wavenumbers, which waters' nearly free turns often give, count as real. The terms include the spin's multiplicity and the symmetry number, which for a complex and its clusters is that of its donors on the nearest ideal polyhedron, halved if it's chiral and its ligand isn't. A linear complex has the whole molecule's, if that is larger. Other forms, conformers and orbital degeneracy aren't counted. Solutes are at 1 mol/L, and water is the pure liquid.", "stand_ins": "So it searched again, with a closed-shell element standing in for the centre, for the forms and outer waters of [CrO₂F₂(OH)]⁻, and for the forms and outer waters of [CrF₂(OH)₂(H₂O)₂]⁻. DFT relaxed both results with the real element, and the second was taken if it was clearly lower or a new form.", "energies": "Final energies are single points by PySCF, in the def2-TZVPD basis with density fitting, in SMD's continuum of water at 25 °C, with SMD18's radii for Br and I and at least 2 Å for each metal. Elements past Kr have def2's scalar-relativistic core potentials, and there is no other relativity, no spin–orbit coupling and no counterpoise correction. The second continuum is C-PCM, with 1.2 times the van der Waals radii (1.32 Å for H, and at least 2.4 Å for metals) and no surface tensions. The values in a vacuum are on the same structures. There most ions with two or more negative charges don't bind their last electrons, which only the basis holds in. Open shells are unrestricted. Several fillings of the centre's open shell were tried where its levels lie close.", "water": "With outer waters, a water molecule's chemical potential is the step from (H₂O)₁₂ to (H₂O)₁₃, by the means of about 16 searches of each. Without them, it's that of one molecule in the continuum, at 55.34 mol/L.", "electrons": "The electron is at the standard hydrogen electrode, with H₂ gas at 1 bar calculated in the same method.", "properties": "Charges, spins and Wiberg's bond orders are of ωB97M-V's orbitals in SMD, in intrinsic atomic orbitals that are built on the free atoms' Hartree–Fock orbitals. The frontier levels are that calculation's too, where the lowest empty one is often a diffuse state, and the dipole is about the centre of mass.", "tests": "Of 464 species that were searched again with twice the starts, 13 came out over 14 kJ/mol lower with outer waters, which is 2.5 powers of ten in a constant, and 13 as much higher. The largest fall was 25 kJ/mol. Of 925 searches of outer waters on ions that had several, 1 ended over 25 kJ/mol above their middle one, or the lower of two. Such a stray is left out, but wouldn't be noticed in a complex with a ligand, which nearly always has only one. In 189 reactions with no outer waters, ωB97M-V/def2-QZVPPD was 2.9 kJ/mol from the main method on average (4.2% of their free energies' mean size). In 189 reactions with no outer waters, ωB97M-V by Psi4 was 0.9 kJ/mol from the main method on average (1.3% of their free energies' mean size).", "runs": "The runs below include those on rival forms, whose warnings needn't apply to the forms that are used."}, "results": [{"model": "with 12 outer waters", "equation": "[CrO₂F₂(OH)]⁻ + H₂O + 3 H⁺ + 3 e⁻ ⇌ [CrF₂(OH)₂(H₂O)₂]⁻", "known_error": "Against 76 potentials that were measured, or follow from measured constants, ωB97M-V's values with 12 outer waters were 0.20 V off on average (34% of their mean size), with a mean error of +0.12. The other methods' average misses were: PBE0-D3(BJ) 0.19, r²SCAN-D4 0.31, CCSD(T) 0.08 (on 12). Between like-charged cases that differ only in the ion or the ligand, the 104 changes were off by 35% of their measured mean size, and 96% of the 83 of 0.2 V or more had the right sign. Within one oxidation state, the 46 changes were off by 14% of their measured mean size, and 100% of the 35 of 0.2 V or more had the right sign. The check of ωB97M-V, whose marks were 0.3 V, 50% and 85%, was passed. For the 6 with this case's charges, the mean error was +0.17, with a standard deviation of 0.39. For the 2 with this ion, the mean error was +0.54. Too few have this ligand to give an error for those.", "scatter": "Independent searches of one solute's outer waters scatter by about 6 kJ/mol, which here is a standard deviation of about 0.03 in the value.", "standard potential against the hydrogen electrode, in V": {"ωB97M-V": 1.88, "PBE0-D3(BJ)": 1.7, "r²SCAN-D4": 1.16}, "agreement": "The 3 methods agree in sign, and span 0.72, or 38% of ωB97M-V's value. They share the structures and the model of the water, whose errors aren't in that spread."}, {"model": "with no outer waters", "equation": "[CrO₂F₂(OH)]⁻ + H₂O + 3 H⁺ + 3 e⁻ ⇌ [CrF₂(OH)₂(H₂O)₂]⁻", "known_error": "Against 76 potentials that were measured, or follow from measured constants, ωB97M-V's values with no outer waters were 0.47 V off on average (83% of their mean size), with a mean error of +0.43. The other methods' average misses were: PBE0-D3(BJ) 0.36, r²SCAN-D4 0.27, LC-ωPBE-D3(BJ) 0.44, CCSD(T) 0.29 (on 12). Between like-charged cases that differ only in the ion or the ligand, the 104 changes were off by 29% of their measured mean size, and 99% of the 83 of 0.2 V or more had the right sign. Within one oxidation state, the 46 changes were off by 18% of their measured mean size, and 100% of the 35 of 0.2 V or more had the right sign. The check of ωB97M-V, whose marks were 0.3 V, 50% and 85%, was missed. For the 6 with this case's charges, the mean error was +0.29, with a standard deviation of 0.45. For the 2 with this ion, the mean error was +0.24. Too few have this ligand to give an error for those.", "standard potential against the hydrogen electrode, in V": {"ωB97M-V": 1.6, "PBE0-D3(BJ)": 1.43, "r²SCAN-D4": 0.88, "LC-ωPBE-D3(BJ)": 1.51}, "agreement": "The 4 methods agree in sign, and span 0.72, or 45% of ωB97M-V's value. They share the structures and the model of the water, whose errors aren't in that spread.", "in_another_continuum": {"ωB97M-V in C-PCM": 1.52}}], "change_per_unit_of_pH_V": -0.059, "free_energy's_parts_kJ_per_mol, with H₂ as the reductant": {"ωB97M-V energy in a vacuum": -442.7, "ωB97M-V SMD solvation": -117.8, "B3LYP-D4 nuclear motion, with spin and symmetry": 96.5, "total with no outer waters": -464.1, "ωB97M-V change to the model with outer waters": -81.4, "total with 12 outer waters": -545.5}, "species": [{"species": "[CrO₂F₂(OH)]⁻", "spin": "singlet", "coordination_number": 5, "shape": "trigonal bipyramidal", "opposite_each_other": ["F and F"], "bonds_to_the_centre": [{"donor": "F", "B3LYP-D4_lengths_Å": [1.832, 1.872], "ωB97M-V_bond_orders": [0.52, 0.47]}, {"donor": "O", "B3LYP-D4_lengths_Å": [1.574, 1.574], "ωB97M-V_bond_orders": [1.82, 1.82]}, {"donor": "OH", "B3LYP-D4_lengths_Å": [1.84], "ωB97M-V_bond_orders": [0.67]}], "ωB97M-V_charges_e": {"Cr": 1.56, "F, on average": -0.6, "OH": -0.45, "O, on average": -0.45}, "most_positive_proton": {"on": "O", "ωB97M-V_charge_e": 0.395, "B3LYP-D4_bond_length_Å": 0.973}, "ωB97M-V_levels_eV": {"highest filled": -11.21, "lowest empty": -1.678}, "ωB97M-V_dipole_D": 1.41, "ωB97M-V_SMD_solvation_energy_kJ_per_mol": -234.4, "B3LYP-D4_zero_point_energy_kJ_per_mol": 63.7, "symmetry_number": 2, "searched": {"relaxations by the learned potential": 264, "constitutions ranked by DFT": 7, "forms that DFT began to relax": 13}, "B3LYP-D4_harmonic_wavenumbers_cm⁻¹": "118 253 273 287 320 381 385 389 449 517 631 866 1019 1023 3747", "B3LYP-D4_atoms_Å": "Cr 0.000 0.000 0.000; F -1.210 0.726 1.168; F 0.781 -0.645 -1.574; O -1.387 0.305 -1.170; O 1.158 1.029 0.282; O 0.218 -1.348 0.784; H -1.118 0.014 -2.058", "its_clusters_with_outer_waters": [{"hydrogen_bonds_given_to_the_outer_waters": 1, "hydrogen_bonds_taken_from_them": 6, "ωB97M-V_charge_on_them_e": -0.12, "B3LYP-D4_bonds_to_the_centre_Å": {"F": [1.817, 1.954], "O": [1.577, 1.581], "OH": [1.77]}, "ωB97M-V_chemical_potential_less_that_with_no_outer_waters_kJ_per_mol": 18.3}], "the_first_cluster's_B3LYP-D4_atoms_Å": "Cr 0.000 0.000 0.000; F -1.438 -0.983 0.518; F 1.424 0.938 -0.955; O -0.458 -0.450 -1.649; O -0.430 1.353 0.694; O 1.085 -0.779 0.839; H 0.069 -0.128 -2.455; O 2.553 -2.965 -0.412; H 1.990 -3.490 -1.002; H 1.930 -2.406 0.088; O -1.721 0.049 -5.331; H -1.798 1.024 -5.424; H -2.237 -0.148 -4.514; O 2.857 -1.216 -4.359; H 3.170 -1.030 -3.433; H 3.497 -0.775 -4.938; O -1.777 3.405 -0.825; H -2.126 4.119 -0.269; H -1.541 2.688 -0.205; O -1.757 2.861 -5.184; H -1.938 3.524 -5.867; H -0.823 3.022 -4.880; O 3.474 -0.690 -1.770; H 2.772 -0.064 -1.491; H 3.233 -1.530 -1.318; O 0.932 3.535 -1.533; H -0.032 3.603 -1.356; H 1.132 2.587 -1.364; O 0.796 2.986 -4.285; H 0.860 3.317 -3.360; H 0.839 2.005 -4.178; O 0.617 0.263 -3.917; H -0.140 0.068 -4.525; H 1.385 -0.301 -4.188; O -2.988 -0.246 -2.850; H -2.162 -0.357 -2.332; H -3.168 0.726 -2.816; O -3.358 2.489 -2.931; H -2.824 2.694 -3.732; H -2.831 2.841 -2.180; O 1.320 3.798 1.317; H 0.790 3.010 1.519; H 1.284 3.843 0.339"}, {"species": "[CrF₂(OH)₂(H₂O)₂]⁻", "spin": "quartet", "spins_tried": ["quartet"], "ωB97M-V_⟨S²⟩": 3.767, "coordination_number": 6, "shape": "octahedral", "opposite_each_other": ["F and F", "H₂O and OH", "H₂O and OH"], "bonds_to_the_centre": [{"donor": "F", "B3LYP-D4_lengths_Å": [1.908, 1.915], "ωB97M-V_bond_orders": [0.41, 0.41]}, {"donor": "OH", "B3LYP-D4_lengths_Å": [1.921, 1.922], "ωB97M-V_bond_orders": [0.56, 0.56]}, {"donor": "H₂O", "B3LYP-D4_lengths_Å": [2.159, 2.167], "ωB97M-V_bond_orders": [0.21, 0.21]}], "ωB97M-V_charges_e": {"Cr": 1.54, "F, on average": -0.74, "H₂O, on average": 0.12, "OH, on average": -0.65}, "ωB97M-V_spin_on_the_centre": 2.86, "most_positive_proton": {"on": "O", "ωB97M-V_charge_e": 0.429, "B3LYP-D4_bond_length_Å": 0.971}, "ωB97M-V_levels_eV": {"highest filled": -9.042, "lowest empty": 0.734}, "ωB97M-V_dipole_D": 8.53, "ωB97M-V_SMD_solvation_energy_kJ_per_mol": -383.1, "B3LYP-D4_zero_point_energy_kJ_per_mol": 203.6, "symmetry_number": 2, "searched": {"relaxations by the learned potential": 264, "constitutions ranked by DFT": 11, "forms that DFT began to relax": 14}, "other_forms": [{"form": "[CrF₂(OH)₂(H₂O)]⁻", "spin": "quartet", "shape": "square pyramidal", "donors": {"F": 2, "OH": 2, "H₂O": 1}, "free_energy_above_it_with_no_outer_waters_kJ_per_mol": {"ωB97M-V": 27.9, "PBE0-D3(BJ)": 21.8, "r²SCAN-D4": 28.9, "LC-ωPBE-D3(BJ)": 23.1}}], "B3LYP-D4_harmonic_wavenumbers_cm⁻¹": "63i 17i 45 126 149 158 168 172 208 215 225 236 252 284 306 440 460 471 488 510 538 568 589 720 748 1577 1582 3742 3747 3797 3803 3815 3822", "B3LYP-D4_atoms_Å": "Cr 0.000 0.000 0.000; F -0.650 -1.110 -1.419; F 0.468 0.961 1.581; O -1.999 -0.143 0.804; O 1.818 -0.130 -0.610; O 0.297 -1.836 1.113; O -0.456 1.607 -0.948; H 1.244 -2.003 1.255; H 2.340 0.624 -0.299; H -0.167 2.379 -0.440; H -2.667 -0.266 0.110; H -2.277 0.651 1.290; H -0.017 -2.599 0.600", "its_clusters_with_outer_waters": [{"hydrogen_bonds_given_to_the_outer_waters": 6, "hydrogen_bonds_taken_from_them": 7, "ωB97M-V_charge_on_them_e": -0.27, "B3LYP-D4_bonds_to_the_centre_Å": {"F": [1.915, 1.942], "OH": [1.946, 1.96], "H₂O": [2.064, 2.089]}, "ωB97M-V_chemical_potential_less_that_with_no_outer_waters_kJ_per_mol": -54.1}], "the_first_cluster's_B3LYP-D4_atoms_Å": "Cr 0.000 0.000 0.000; F -0.212 -0.809 -1.722; F 0.110 0.731 1.796; O -2.021 -0.251 0.339; O 1.944 0.103 -0.223; O 0.235 -1.886 0.867; O -0.262 1.749 -0.812; H 1.115 -2.280 0.651; H 2.125 0.391 -1.134; H -0.064 2.468 -0.187; H -2.645 -0.185 -0.426; H -2.446 0.255 1.081; H -0.463 -2.551 0.633; O -2.282 2.166 -2.442; H -1.502 2.030 -1.817; H -1.899 2.171 -3.331; O -5.079 -1.203 2.271; H -4.306 -1.799 2.452; H -5.694 -1.355 3.004; O -2.257 -2.402 -2.162; H -1.441 -1.849 -2.062; H -2.966 -1.731 -2.107; O 3.197 2.209 0.849; H 3.674 1.917 1.639; H 2.737 1.388 0.503; O -3.709 -0.010 -1.786; H -3.262 0.815 -2.124; H -4.608 0.252 -1.537; O 1.644 1.914 -2.702; H 0.908 1.881 -2.029; H 1.309 1.408 -3.457; O -1.824 -3.527 0.257; H -1.669 -4.477 0.147; H -2.078 -3.181 -0.643; O -1.266 -0.495 3.667; H -0.650 -0.072 3.018; H -0.818 -0.470 4.525; O 0.746 3.340 1.603; H 0.395 2.453 1.835; H 1.667 3.120 1.338; O -2.815 -2.652 2.733; H -2.473 -2.944 1.860; H -2.199 -1.950 3.038; O -3.313 0.929 2.410; H -4.057 0.282 2.407; H -2.688 0.561 3.069; O 2.810 -2.353 0.119; H 2.622 -1.375 -0.034; H 3.432 -2.385 0.861"}], "run_times": ["a search by a learned potential (OrbMol-v2, with a cheap continuum), with single points and forces by B3LYP-D4 in C-PCM water in PySCF, 2 runs (10 to 13 atoms): 85 to 151 s each on 8 vCPUs (AMD EPYC, Intel Xeon).", "relaxation of the likeliest forms by B3LYP-D4 in C-PCM water, in PySCF, 3 runs (3 to 10 atoms): 17 to 184 s each on 4 vCPUs (AMD EPYC, Intel Xeon).", "a search by a learned potential (OrbMol-v2, with a cheap continuum and a closed-shell stand-in for the centre), with single points and forces by B3LYP-D4 in C-PCM water in PySCF, 2 runs (10 to 13 atoms): 59 to 225 s each on 8 vCPUs (AMD EPYC).", "a search by a learned potential (OrbMol-v2, with a cheap continuum), with single points by B3LYP-D4 in C-PCM water in PySCF (3 atoms): 18 s on 8 vCPUs (AMD EPYC).", "vibrations by B3LYP-D4 in C-PCM water, in PySCF, 4 runs (2 to 10 atoms): 5 to 302 s each on 4 vCPUs (AMD EPYC, Intel Xeon).", "def2-TZVPD single points in PySCF, in four functionals in SMD water, and in ωB97M-V also in C-PCM and a vacuum, 8 runs (2 to 13 atoms): 5 to 492 s each on 4 vCPUs (AMD EPYC, Intel Xeon).", "a search of outer waters by a learned potential (OrbMol-v2, with a cheap continuum), 2 runs (43 to 49 atoms): 591 to 670 s each on 32 vCPUs (AMD EPYC, Intel Xeon).", "relaxation with outer waters by B3LYP-D4 in C-PCM water, in PySCF, 4 runs (43 to 49 atoms): 808 to 2,332 s each on 16 vCPUs (AMD EPYC, Intel Xeon).", "a search of outer waters by a learned potential (OrbMol-v2, with a cheap continuum), with a closed-shell stand-in for the centre, 2 runs (43 to 49 atoms): 819 to 997 s each on 32 vCPUs (AMD EPYC, Intel Xeon).", "vibrations with outer waters by B3LYP-D4 in C-PCM water, in PySCF, 4 runs (43 to 49 atoms): 1,039 to 1,760 s each on 32 vCPUs (AMD EPYC, Intel Xeon).", "def2-TZVPD single points in PySCF, in three functionals in SMD water, 2 runs (43 to 49 atoms): 1,259 to 1,356 s each on 16 vCPUs (AMD EPYC, Intel Xeon).", "relaxation of the likeliest forms by B3LYP-D4 in C-PCM water, in PySCF, 2 runs (13 atoms): 566 to 669 s each on 8 vCPUs (AMD EPYC, Intel Xeon).", "vibrations by B3LYP-D4 in C-PCM water, in PySCF (13 atoms): 151 s on 16 vCPUs (AMD EPYC).", "relaxation by B3LYP-D4 in C-PCM water, in PySCF (2 atoms): 17 s on 4 vCPUs (AMD EPYC)."]}